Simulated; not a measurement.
{"formula": "Be2C", "space_group": "Fm-3m", "property": "the elastic constants, and the bulk, shear and Young's moduli", "method": {"name": "small strains, starting from the crystal as relaxed in optB88-vdW", "program": "VASP 6.6.1", "run_in": "optB88-vdW", "as_run": ["VASP strained the relaxed crystal, in optB88-vdW."], "in_general": "The cell is strained slightly along each independent direction, its atoms are relaxed, and the elastic constants are read from the stresses, in the ground state's own method and magnetic order. The moduli are Hill's means for a dense polycrystal at 0 K. They say how a perfect crystal gives at first, and nothing of when it yields or breaks. Our DFT code, VASP or ABINIT gives the forces and stresses, and our own scripts fit the constants to them. Outside our DFT code they also relax the atoms, and they correct VASP's stress for its cutoff."}, "notes": ["VASP strained the relaxed crystal, in optB88-vdW."], "structure": {"cell": {"a": 4.323}, "sites": [["Be", "8c", 0.25, 0.25, 0.25], ["C", "4a", 0, 0, 0]], "relaxed_in": "optB88-vdW", "starting_structure": "a measured one from the Crystallography Open Database"}, "values": {"bulk_modulus_in_GPa": 204, "shear_modulus_in_GPa": 232, "Young's_modulus_in_GPa": 505}, "notes_on_the_results": {"notes": ["Elastic constants in GPa (atoms relaxed under strains of about 1%): C₁₁ = 580, C₁₂ = 15.8, C₄₄ = 204.", "A polycrystal, by Hill's mean: bulk modulus 204 GPa, shear modulus 232 GPa, Young's modulus 505 GPa, Poisson's ratio 0.09."]}, "run_times": {"this_calculation": ["The learned potential PET-OMat, finite-difference Hessian to precondition DFT's relaxation, 2 runs (3 atoms): 9 to 10 s each on 4 vCPUs (AMD EPYC).", "VASP, optB88-vdW relaxation in a fixed cell for the elastic constants, 2 runs (3 atoms, 10×10×10 k-mesh, 2 steps): 23 to 27 s each on 16 vCPUs (AMD EPYC).", "Together these used 15 vCPU-minutes."]}}